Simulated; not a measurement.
{"formula": "Ni9Ge2S2", "space_group": "I-4m2", "property": "relaxed structure and formation energy", "method": {"name": "r²SCAN", "program": "dft", "known_error": "On alloys and other crystals with few anions or none in our tests, it missed measured formation enthalpies by 0.05 eV per atom and volumes by 1.5% on average. Its competing phases and elements may have used any of our builds. Put on one zero, their energies agreed within 0.13 meV per atom in nine of ten, but about one magnetic run in fifty ended in another state."}, "notes": ["A learned potential took the relaxation's first steps, and DFT finished it. No distortion of lower symmetry was looked for, except any that an order of spins or orbitals brings, so the crystal may be unstable against one.", "The hull is built from a list of measured and predicted phases of these elements, in the same method. Most of those were relaxed by a learned potential and then loosely by DFT, which in a few left the potential's cell as it was.", "In our tests the cohesive energies of 22 transition metals missed by 0.4 eV per atom on average, and a compound carries its elements' errors in proportion.", "The states at the Fermi level are averaged over about 0.1 eV.", "A label such as Ni1 counts that element's sites, in the structure's order.", "Our list of phases has no other structure of this formula, so none was compared."], "values": {"formation_energy_eV_per_atom": -0.301, "energy_above_hull_meV_per_atom": 15, "cohesive_energy_eV_per_atom": 4.57, "band_gap_eV": 0.0, "states_at_fermi_level_per_eV_per_atom": 0.55, "unenhanced_sommerfeld_coefficient_mJ_per_K2_per_mol_of_atoms": 1.29, "density_g_per_cm3": 7.89, "volume_Å3_per_atom": 11.95, "magnetic_order": "none", "dimensions_of_bonding": 3, "is_polar": false, "nearest_neighbours_Å": {"Ni–S": 2.19, "Ni–Ge": 2.47, "Ni–Ni": 2.48}, "neighbours": {"Ni1": "4 S at 2.19 Å and 2 Ni at 2.63 Å [NiS₄ tetrahedron]", "Ni2": "2 S at 2.23 Å (106° apart), 2 Ge at 2.47 Å and 7 Ni (2 at 2.51, 4 at 2.52 and 1 at 2.63 Å)", "Ni3 and Ni5": "8 Ni at 2.48 to 2.54 Å and 4 Ge at 2.51 to 2.52 Å [cuboctahedron]", "Ni4": "2 S at 2.21 Å (107° apart), 2 Ge at 2.50 Å and 6 Ni (4 at 2.52 and 2 at 2.54 Å)", "Ge": "12 Ni at 2.47 to 2.52 Å [cuboctahedron]", "S": "6 Ni (2 at 2.19, 2 at 2.21 and 2 at 2.23 Å)"}, "shortest_distances_of_other_pairs_Å": {"Ge–Ge": 3.55}, "lowest_mixture_of_other_formulas": [{"formula": "Ni3Ge", "space_group": "Pm-3m", "share_of_atoms": 0.615, "formation_energy_eV_per_atom": -0.244, "structure_is_from": "the Materials Project"}, {"formula": "Ni3S2", "space_group": "R32", "share_of_atoms": 0.385, "formation_energy_eV_per_atom": -0.432, "structure_is_from": "the Materials Project"}], "energy_above_that_mixture_meV_per_atom": 15}, "structure": {"cell": {"a": 3.562, "c": 24.475}, "sites": [["Ni", "2a", 0, 0, 0], ["Ni", "4e", 0, 0, 0.1075], ["Ni", "4e", 0, 0, 0.2501], ["Ni", "4e", 0, 0, 0.3942], ["Ni", "4f", 0, 0.5, 0.1796], ["Ge", "4f", 0, 0.5, 0.6776], ["S", "4f", 0, 0.5, 0.0524]], "relaxed_in": "r²SCAN", "before_relaxation": {"source": "a calculated one, made by putting other elements into a structure from the Materials Project or the Crystallography Open Database and relaxing it with the learned potential PET-OMat", "space_group": "I-4m2", "cell": {"a": 3.601, "c": 24.54}, "sites": [["Ni", "2a", 0, 0, 0], ["Ni", "4e", 0, 0, 0.1059], ["Ni", "4e", 0, 0, 0.2501], ["Ni", "4e", 0, 0, 0.395], ["Ni", "4f", 0, 0.5, 0.1791], ["Ge", "4f", 0, 0.5, 0.6776], ["S", "4f", 0, 0.5, 0.0515]]}}, "notes_on_the_results": {"notes": ["Through its 4 S, Ni1 shares edges with 2 Ni, and corners with 16 Ni (Ni–S–Ni 109 to 179°). Through its 2 S, Ni2 shares an edge with 1 Ni, and corners with 8 Ni (Ni–S–Ni 69 to 179°). Through its 2 S, Ni4 shares corners with 10 Ni (Ni–S–Ni 69 to 110°). That count leaves out Ge.", "The formation energy is relative to ferromagnetic fcc Ni, diamond Ge and orthorhombic S₈.", "No lower state came from starting with parallel or opposed spins. The first, coarse run had moments, which died in the relaxation."]}, "run_times": {"relaxation_and_ground_state": ["The learned potential PET-OMat, first guess at the structure, which DFT may not use (13 atoms): 12 s on 4 vCPUs (Intel Xeon).", "r²SCAN single point, 10 runs (13 atoms): from 15 s (200 k-points, light settings) to 51 s (200 k-points, spin-polarised, light settings) on 4 vCPUs (AMD EPYC), summing to 5.8 min.", "r²SCAN single point, 2 runs (26 atoms, 100 k-points, spin-polarised, light settings): 26 to 32 s each on 16 vCPUs (AMD EPYC).", "r²SCAN relaxation, 2 runs (13 atoms, 256 k-points, spin-polarised): 30 s (5 steps) and 36 s (6 steps) on 16 vCPUs (AMD EPYC).", "r²SCAN single point with band energies (13 atoms, 288 k-points, bands at 152 k-points): 18 s on 16 vCPUs (AMD EPYC).", "Together these used 62 vCPU-minutes."]}}